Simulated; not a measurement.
{"formula": "MoAuAl2", "space_group": "P4/mmm", "property": "electric field gradients and quadrupole couplings", "method": {"name": "r²SCAN", "program": "dft", "known_error": "These runs use the DFT code's usual PAW data, as the ground state did."}, "notes": ["The gradients are for atoms at rest. Vzz is the tensor's principal value of largest size. A coupling is the size of eQVzz/h, for the isotope's tabulated quadrupole moment Q (Stone, IAEA, INDC(NDS)-0833, 2021).", "Spin–orbit coupling is left out, which can move the gradients at and beside Au. In our tests it moved some heavy elements' by next to nothing, and Bi's in Bi₂Se₃ by over half.", "The gradients are those of the magnetic state, whose order, uneven filling of the orbitals or slight distortion can give a site a gradient or an asymmetry that the structure's symmetry forbids. Where it makes a site's atoms differ, the largest is given. An NQR line leaves out the hyperfine field of that order, which would split it.", "The remaining notes are on the crystal's structure and ground state.", "r²SCAN can give a metal moments that are too large, or that the real one lacks, and can choose the wrong order."], "caution": "Some of these results are doubtful; see the notes after them.", "values": {"sites": {"Mo": {"Vzz_1e21_V_per_m2": -2.37, "asymmetry": 0.0, "isotope": "95Mo", "quadrupole_coupling_size_MHz": 1.26, "highest_NQR_line_MHz": 0.378}, "Au": {"Vzz_1e21_V_per_m2": 37.4, "asymmetry": 0.0, "Vzz_axis": "along c", "isotope": "197Au", "quadrupole_coupling_size_MHz": 494, "highest_NQR_line_MHz": 247}, "Al": {"Vzz_1e21_V_per_m2": 2.7, "asymmetry": 0.4, "isotope": "27Al", "quadrupole_coupling_size_MHz": 9.58, "highest_NQR_line_MHz": 2.79}}}, "structure": {"cell": {"a": 4.17, "c": 3.503}, "sites": [["Mo", "1a", 0, 0, 0], ["Au", "1c", 0.5, 0.5, 0], ["Al", "2e", 0, 0.5, 0.5]], "relaxed_in": "r²SCAN", "starting_structure": "a calculated one from the Alexandria database"}, "ground_state": {"method": "r²SCAN", "program": "dft", "energy_above_hull_meV_per_atom": 58, "magnetic_order": "antiferromagnetic"}, "notes_on_the_results": {"notes": ["By Löwdin's projections in the DFT code, Au's d orbitals hold 9.53 electrons, and dxy + dx²−y² − (dxz + dyz)/2 − dz² is −0.04, with z along the axis of Vzz. These counts move charge from anions to cations, so they compare only between sites with like neighbours, and to about 0.03 electron. A positive imbalance makes Vzz more positive, but uneven p orbitals, which aren't counted, often outweigh it.", "The gradient at Au is less sure than the known error says. Those of linear gold(I) were 11 to 38% too small, and those of square-planar gold(III) up to 1.9 mm/s off, most of all where the measured one is near zero.", "At Mo and Al, a coarser mesh of k-points may change the gradient by up to a quarter, or by 0.04 × 10²¹ V/m² where it is small."]}, "run_times": {"this_property": ["r²SCAN single point with electric field gradients (8 atoms, 3,136 k-points, spin-polarised): 2.3 min on 4 vCPUs (Intel Xeon).", "r²SCAN single point with electric field gradients on a coarser k-mesh as a check (8 atoms, 1,452 k-points, spin-polarised): 2.0 min on 4 vCPUs (Intel Xeon).", "r²SCAN single point (8 atoms, 1,694 k-points, spin-polarised): 18 s on 16 vCPUs (Intel Xeon).", "Together these used 22 vCPU-minutes."]}}